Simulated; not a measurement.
{"formula": "Ba2Pd3PtAs4", "space_group": "P-4m2", "property": "Bader charges", "method": {"name": "r²SCAN, with Bader's analysis of the density", "program": "our DFT code", "known_error": "In our tests on over 100 crystals, our DFT code's and VASP's mean charges of an element differed by 0.01 e in the median, and by about 0.3 e at most, in perchlorates, where our DFT code's match a calculation with all the electrons."}, "notes": ["Sites are numbered by element in the order of the structure's list, and are given only where an element's atoms differ by 0.05 e or more.", "A Bader charge is not an oxidation state: in a salt it's usually smaller, and in an alloy it also counts how the atoms share the space.", "Our own script averages the atoms' charges, and gives any maximum of the density on a bond between two like atoms of a non-metal or metalloid to those atoms.", "Electrons between the atoms, as in an electride, count as an atom's unless the density has a maximum there.", "The values leave out spin–orbit coupling."], "structure": {"cell": {"a": 4.562, "c": 10.177}, "sites": [["Ba", "2g", 0, 0.5, 0.2526], ["Pd", "1a", 0, 0, 0], ["Pd", "2g", 0, 0.5, 0.6156], ["Pt", "1b", 0.5, 0.5, 0], ["As", "1c", 0.5, 0.5, 0.5], ["As", "1d", 0, 0, 0.5], ["As", "2g", 0, 0.5, 0.8783]], "relaxed_in": "r²SCAN", "starting_structure": "a calculated one from the Alexandria database"}, "values": {"mean_charges_e": {"Ba": 1.3, "Pd": -0.32, "Pt": -0.59, "As": -0.27}, "charges_of_unlike_sites_e": {"Pd1": -0.23, "Pd2": -0.36}, "mean_basin_volumes_Å3": {"Ba": 24.1, "Pd": 19.7, "Pt": 22.5, "As": 20.5}}, "ground_state": {"method": "r²SCAN", "program": "our DFT code", "energy_above_hull_meV_per_atom": 48, "magnetic_order": "none"}, "run_times": {"this_property": ["Our DFT code, r²SCAN single point with Bader charges (10 atoms, 432 k-points): 56 s on 4 vCPUs (AMD EPYC)."]}}